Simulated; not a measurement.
{"formula": "C7H7NO5S", "space_group": "P-1", "property": "refractive index and optical absorption", "method": {"name": "r²SCAN+rVV10 by independent particles, moved to HSE06's gap, without excitons, local fields, phonons or spin–orbit coupling", "program": "dft", "known_error": "In our tests on three crystals of molecules or rare-gas atoms the refractive index was 6 to 9% too high, partly because their relaxed cells are denser than the measured ones."}, "notes": ["Local fields, which are strong in a molecule or a molecular ion, would lower the index most along its bonds, and can halve the birefringence, though they hardly changed a carbonate's.", "The onsets rest on HSE06's gap, which is too narrow in such crystals, and leave out excitons, which lower a real edge and so take back much of that error, or reverse it. In our two tests, that gap lay 0.3 and 0.4 eV above the measured edge of absorption.", "Coordinates of k are in the reciprocal axes of the conventional cell.", "The remaining notes are on the crystal's structure and ground state.", "In a crystal of molecules, the gap in r²SCAN+rVV10 was typically 35 to 45% narrower than by G₀W₀ in our tests."], "values": {"refractive_index_at_long_wavelengths": 1.76, "electronic_permittivity": 3.09, "refractive_index_at_589_nm": 1.81, "refractive_index_at_589_nm_by_polarisation": {"at 22° from a": 1.53, "at 33° from b": 1.92, "at 25° from c": 1.94}, "birefringence_at_long_wavelengths": 0.359, "birefringence_at_589_nm": 0.412, "abbe_number": 19, "onset_of_direct_absorption_at_1_per_μm_eV": 3.85, "onset_above_band_gap_eV": 0.08, "onset_of_direct_absorption_at_10_per_μm_eV": 3.9, "direct_absorption_at_589_nm_per_μm": 0, "efficiency_of_an_ideal_solar_cell_0.5_μm_thick_by_direct_absorption_percent": 0.2}, "structure": {"cell": {"a": 6.391, "b": 8.002, "c": 9.17, "alpha": 77.97, "beta": 72.13, "gamma": 70.62}, "sites": [["C", "2i", 0.1616, 0.2588, 0.2287], ["C", "2i", 0.1861, 0.1333, 0.1366], ["C", "2i", 0.2022, 0.4225, 0.1675], ["C", "2i", 0.2565, 0.1771, 0.9781], ["C", "2i", 0.2692, 0.4617, 0.0079], ["C", "2i", 0.2991, 0.3389, 0.9113], ["C", "2i", 0.3172, 0.799, 0.5756], ["H", "2i", 0.1562, 0.0057, 0.1864], ["H", "2i", 0.1795, 0.5179, 0.2433], ["H", "2i", 0.2614, 0.9422, 0.543], ["H", "2i", 0.2975, 0.5903, 0.9596], ["H", "2i", 0.2895, 0.7684, 0.7004], ["H", "2i", 0.3509, 0.3669, 0.7872], ["H", "2i", 0.4967, 0.742, 0.5174], ["O", "2i", 0.1029, 0.2127, 0.3886], ["O", "2i", 0.1517, 0.7633, 0.3578], ["O", "2i", 0.2205, 0.5102, 0.562], ["O", "2i", 0.2491, 0.9036, 0.938], ["O", "2i", 0.3565, 0.0838, 0.7382], ["N", "2i", 0.2887, 0.046, 0.8776], ["S", "2i", 0.1579, 0.6988, 0.5147]], "relaxed_in": "r²SCAN+rVV10", "starting_structure": "a measured one from the Crystallography Open Database"}, "ground_state": {"method": "r²SCAN+rVV10", "program": "dft", "energy_above_hull_meV_per_atom": 394, "magnetic_order": "none"}, "notes_on_the_results": {"notes": ["Every transition is moved up by 0.84 eV, which makes the least direct gap 3.76 eV, as in HSE06. That is also its band gap.", "The transition across r²SCAN+rVV10's least direct gap, at the zone-boundary point k = (0, 0.5, 0), is forbidden or nearly so: its Kane energy 2|p|²/m is under 0.01 eV. The first transition at that point whose mean Kane energy is 1 eV or more lies 1.90 eV higher.", "Some polarisation reaches 1 per μm at 3.83 eV, and at 4.06 eV all of them do, a spread of 0.22 eV. The first polarisation lies at 46° from a and the last at 19° from a, 46° apart.", "Up to 11 eV, the mean ε₂, smoothed by 0.1 eV, has 6 peaks, of which the lowest in energy and the most prominent are 2.0 at 4.0 eV, 2.4 at 4.7 eV, 3.0 at 5.8 eV and 3.6 at 6.6 eV."]}, "run_times": {"this_property": ["HSE06 single point with band energies (42 atoms, 24 k-points, bands at 5 k-points): 30 s on 16 vCPUs (AMD EPYC).", "r²SCAN+rVV10 single point with independent-particle optics (42 atoms, 48 k-points, 24-point k-mesh for the optics, 178 bands, k·p interpolation between the k-points): 30 s on 16 vCPUs (AMD EPYC).", "r²SCAN+rVV10 single point with independent-particle optics (42 atoms, 48 k-points, 1 k-point for the optics, 59 empty bands): 28 s on 16 vCPUs (AMD EPYC).", "Together these used 23 vCPU-minutes."]}}